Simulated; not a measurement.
{"material": "amorphous SiO₂/largely crystalline HfO₂ with an oxide layer of 50% Sm and 50% Sr", "family": "dipole layers between amorphous silica and largely crystalline hafnia", "design": {"dopant": "Sm", "codopant": "Sr", "share": 50}, "added_cations_1e14_per_cm2": {"Sm": 3.63, "Sr": 3.63}, "method": "Learned potentials made this structure. NEP89 quenched the two films, and PET-MAD relaxed them, and then, with every mass set to 25 u, melted the middle of the stack at 5000 K, held it at 3200 K for 4.5 ps, cooled it to 1400 K in 9 ps and then to 100 K, and relaxed it. r²SCAN in our DFT code at 500 eV (PAW, Γ point, dipole correction) then relaxed it for up to 12 steps, towards 0.12 eV/Å. Atoms tagged 0 stayed where the potentials put them, and those tagged 2 moved as one body. The undoped stacks' and crystalline oxides' values were calculated beforehand in our DFT code, with the same PAW files. A threshold shift is the vacuum step of a blank, which is the same stack with a layer of HfO₂, less this stack's. The learned potential is poor for open 4f shells, so it melted Y in place of Sm, and only the DFT relaxation tells the two apart. There Sm is trivalent, with its 4f electrons held in the core, so their levels are left out of the gap.", "check_against_measurements": "This method missed its check: for six elements, differences between mean shifts were 0.32 V off, where 0.25 was allowed and predicting no change gives 0.44. That supports a large change's direction, and not its size. The other quantities are unchecked. No measured shift was compared for Sm. Measured with Sr alone, in other stacks: the most negative of five caps of unknown dose (Kirsch et al., Applied Physics Letters, 2008), whose shifts were 0.25 to 0.6 V in size (Sivasubramani et al., VLSI Symposium 2007).", "limits": "There is no silicon channel, gate metal or fixed charge, and the layer was put at the interface by hand. The potentials have no explicit long-range electrostatics. PET-MAD's energies favour large dipoles more than r²SCAN's do, so it probably exaggerates differences between layers. The slab's free faces can set its gap. The melt's height is fixed by an assumed volume for each oxide, which the added thickness mostly repeats.", "note": "This is one small glass. Its step scatters from glass to glass by 0.6 to 1.2 V, depending on the layer, so only the mean of many is a prediction. A state's shares are as our DFT code divides it among the atoms, and another division would give other shares.", "caution": "Some of these results are doubtful; see the notes after them.", "zero_of_the_shifts": "The blank only adds HfO₂ to HfO₂, which should shift nothing, yet its vacuum step lies 0.26 ± 0.05 V from that of the stack with no layer, for an unknown cause. So the zero of these shifts is unsure by about that much, and those from the blank were mostly more negative than the measured ones.", "threshold_shift_of_all_cells_V": {"mean": -0.923, "standard_error": 0.067, "cells": 128, "mean_from_the_stack_with_no_layer": -0.659}, "r2SCAN": {"vacuum_step_hafnia_less_silica_eV": -0.656, "slab_gap_eV": 4.198, "highest_filled_state_shares": {"Si": 0.0, "O": 0.94, "Hf": 0.03, "Sm": 0.01, "Sr": 0.02}, "lowest_empty_state_shares": {"Si": 0.0, "O": 0.39, "Hf": 0.61, "Sm": 0.0, "Sr": 0.0}, "threshold_shift_V": -0.717, "largest_force_left_eV_per_angstrom": 0.459, "dopants": {"Sm": {"effective_coordination_number": 5.68, "oxygen_bond_angstrom": 2.338, "share_of_its_oxygens_on_Si": 0.5, "share_of_its_oxygens_on_Hf": 0.64}, "Sr": {"effective_coordination_number": 4.75, "oxygen_bond_angstrom": 2.487, "share_of_its_oxygens_on_Si": 0.75, "share_of_its_oxygens_on_Hf": 0.38}}, "Si_O_Si_bridges": 39, "oxygens_on_one_Si": 18, "O_O_bonds": 0}, "structure_from_the_learned_potentials": {"cell_angstrom": [10.5, 10.5, 29.0], "elements": "Si Si Si O Si O Si O O O O Si Si Si Si O O Si O Si Si O O Si O Si O O Si O O Si O Si O Si Si O Si Si Si O O O O O O O O Si O O O O Si O O O O O O O O O O O O O O O O O O Hf Hf O O O O O O O O O Hf O O O O O O O O Hf O O O Hf O Hf O O Hf O Hf Hf Hf O O O Hf O O Hf Hf O O Hf O O Hf Hf O O O Hf Hf O O Hf Hf O Hf O O O O Hf Hf O O Hf O O O O O O Sm Sm O O Sr O O Sm Sr O Sm Sr Sr O", "tags": "101111000111011101011101101001101000010001110000010101001001000001010111211112112111222122212111221211221122222222112222112121111211212112121221111111111111111111", "positions_angstrom": [[2.884, 7.118, 11.081], [4.583, 10.281, 6.037], [5.762, 6.509, 11.158], [0.818, 0.288, 10.985], [2.394, 10.286, 11.006], [8.31, 3.866, 10.022], [7.96, 3.932, 8.423], [3.571, 0.845, 5.279], [2.392, 4.998, 7.541], [8.095, 10.184, 15.068], [5.932, 6.876, 9.592], [7.683, 5.192, 13.934], [2.43, 1.911, 5.796], [6.512, 10.277, 15.548], [5.457, 3.845, 12.567], [3.041, 0.485, 9.685], [4.439, 0.126, 7.64], [0.901, 5.23, 12.714], [9.932, 1.533, 7.296], [9.002, 5.001, 11.0], [9.777, 10.337, 10.8], [4.358, 7.162, 11.776], [4.771, 2.489, 8.818], [3.776, 5.587, 16.884], [5.594, 4.867, 11.265], [3.667, 1.329, 8.442], [3.141, 6.454, 9.622], [2.744, 3.464, 5.368], [8.448, 7.494, 6.594], [7.589, 6.637, 14.653], [6.42, 9.872, 17.128], [3.612, 7.319, 6.324], [2.087, 6.073, 12.003], [7.721, 10.218, 5.856], [0.664, 5.128, 5.676], [2.115, 6.365, 8.373], [6.062, 6.389, 8.063], [1.21, 3.939, 13.61], [2.249, 4.91, 5.916], [8.604, 1.15, 8.149], [9.87, 1.815, 5.692], [4.046, 3.272, 12.995], [9.841, 8.776, 10.256], [8.873, 6.404, 10.187], [9.361, 3.34, 5.354], [0.924, 1.578, 5.227], [7.606, 2.42, 7.964], [9.434, 7.773, 7.872], [8.337, 8.736, 5.554], [9.856, 7.417, 9.371], [4.711, 6.505, 7.203], [6.376, 2.48, 12.406], [7.852, 10.403, 7.468], [8.906, 10.466, 12.119], [9.651, 4.77, 6.098], [9.295, 4.494, 7.671], [0.713, 6.58, 9.155], [6.132, 10.405, 5.51], [3.072, 6.178, 5.268], [0.253, 6.37, 13.715], [4.128, 8.732, 5.738], [7.008, 7.414, 7.288], [8.808, 6.131, 5.764], [6.715, 4.896, 8.052], [2.352, 7.602, 7.334], [3.279, 0.224, 12.248], [8.712, 0.802, 5.112], [2.306, 8.626, 10.928], [2.51, 1.845, 7.423], [8.931, 0.783, 9.679], [6.736, 7.242, 12.181], [0.02, 4.702, 11.421], [8.611, 1.678, 23.814], [3.165, 6.84, 19.847], [8.507, 10.415, 19.536], [8.265, 5.05, 12.412], [9.197, 9.149, 17.796], [8.581, 3.428, 21.86], [4.58, 8.36, 20.212], [4.952, 5.921, 15.863], [0.927, 8.664, 23.888], [1.961, 2.042, 19.614], [2.308, 5.499, 16.142], [7.662, 5.168, 20.13], [4.736, 5.166, 22.344], [8.615, 8.67, 23.824], [8.578, 10.417, 21.868], [9.669, 3.748, 18.743], [5.856, 3.419, 22.048], [3.366, 1.67, 23.826], [8.584, 6.928, 21.858], [2.027, 8.57, 19.854], [0.611, 6.922, 22.058], [0.245, 1.989, 18.505], [1.071, 3.169, 17.061], [6.715, 3.331, 18.22], [3.367, 8.661, 23.814], [7.325, 6.919, 23.44], [9.692, 1.572, 20.247], [9.991, 5.174, 22.345], [1.064, 10.468, 18.352], [1.947, 5.197, 19.488], [7.32, 3.424, 23.44], [3.332, 6.899, 21.866], [8.083, 7.04, 19.752], [0.372, 8.444, 18.657], [9.991, 8.669, 22.357], [3.326, 10.423, 21.869], [3.327, 3.41, 21.86], [3.365, 5.157, 23.82], [9.992, 1.671, 22.352], [0.924, 1.672, 23.882], [0.922, 5.172, 23.878], [7.323, 10.421, 23.448], [5.553, 8.514, 18.451], [0.174, 8.891, 15.074], [0.604, 3.421, 22.062], [2.076, 10.417, 23.458], [6.176, 8.667, 23.872], [0.605, 10.419, 22.074], [3.396, 3.599, 19.661], [9.744, 10.269, 16.163], [6.17, 5.17, 23.869], [7.096, 1.285, 19.69], [8.612, 5.178, 23.811], [7.992, 3.258, 19.72], [2.804, 0.103, 19.67], [8.386, 4.102, 14.866], [4.408, 1.824, 20.007], [2.075, 6.913, 23.451], [1.449, 7.307, 15.126], [9.668, 8.77, 20.303], [4.735, 1.671, 22.35], [7.081, 8.958, 19.726], [6.173, 1.676, 23.873], [9.116, 1.085, 17.733], [6.768, 6.968, 18.202], [4.743, 8.665, 22.347], [1.417, 2.703, 15.164], [5.85, 10.42, 22.064], [10.434, 1.398, 15.146], [2.075, 3.417, 23.449], [5.857, 6.916, 22.049], [4.452, 5.216, 20.29], [6.054, 1.335, 15.494], [3.914, 6.921, 17.958], [9.814, 6.608, 18.911], [1.054, 7.371, 17.149], [4.376, 1.253, 13.771], [5.676, 1.485, 18.02], [3.126, 7.8, 14.45], [4.142, 10.23, 18.33], [8.394, 1.918, 13.753], [5.657, 9.423, 14.492], [6.076, 4.81, 13.752], [5.211, 7.274, 14.079], [8.802, 8.235, 13.248], [3.931, 4.18, 17.759], [0.609, 5.224, 17.803], [7.03, 5.102, 16.76], [6.26, 1.568, 10.239], [2.952, 1.62, 15.248]]}, "structure_after_r2SCAN": {"cell_angstrom": [10.5, 10.5, 29.0], "elements": "Si Si Si O Si O Si O O O O Si Si Si Si O O Si O Si Si O O Si O Si O O Si O O Si O Si O Si Si O Si Si Si O O O O O O O O Si O O O O Si O O O O O O O O O O O O O O O O O O Hf Hf O O O O O O O O O Hf O O O O O O O O Hf O O O Hf O Hf O O Hf O Hf Hf Hf O O O Hf O O Hf Hf O O Hf O O Hf Hf O O O Hf Hf O O Hf Hf O Hf O O O O Hf Hf O O Hf O O O O O O Sm Sm O O Sr O O Sm Sr O Sm Sr Sr O", "tags": "101111000111011101011101101001101000010001110000010101001001000001010111211112112111222122212111221211221122222222112222112121111211212112121221111111111111111111", "positions_angstrom": [[2.836, 7.117, 11.047], [4.583, 10.281, 6.037], [5.744, 6.59, 11.151], [0.772, 0.301, 10.86], [2.322, 10.263, 10.949], [8.28, 3.882, 10.031], [7.96, 3.932, 8.423], [3.571, 0.845, 5.279], [2.392, 4.998, 7.541], [7.913, 10.359, 14.959], [5.909, 6.913, 9.578], [7.798, 5.301, 14.0], [2.43, 1.911, 5.796], [6.355, 10.399, 15.503], [5.496, 3.922, 12.588], [3.069, 0.479, 9.693], [4.439, 0.126, 7.64], [0.838, 5.248, 12.668], [9.932, 1.533, 7.296], [8.986, 5.02, 10.999], [9.723, 10.368, 10.792], [4.309, 7.211, 11.74], [4.771, 2.489, 8.818], [3.215, 5.482, 16.685], [5.646, 4.961, 11.32], [3.667, 1.329, 8.442], [3.145, 6.418, 9.616], [2.744, 3.464, 5.368], [8.448, 7.494, 6.594], [7.504, 6.745, 14.662], [5.951, 10.129, 17.083], [3.612, 7.319, 6.324], [2.06, 6.096, 12.007], [7.721, 10.218, 5.856], [0.664, 5.128, 5.676], [2.115, 6.365, 8.373], [6.062, 6.389, 8.063], [1.118, 3.941, 13.554], [2.249, 4.91, 5.916], [8.604, 1.15, 8.149], [9.87, 1.815, 5.692], [4.017, 3.522, 13.0], [9.748, 8.792, 10.276], [8.843, 6.409, 10.17], [9.361, 3.34, 5.354], [0.924, 1.578, 5.227], [7.606, 2.42, 7.964], [9.434, 7.773, 7.872], [8.337, 8.736, 5.554], [9.835, 7.435, 9.382], [4.711, 6.505, 7.203], [6.274, 2.489, 12.35], [7.852, 10.403, 7.468], [8.884, 10.598, 12.116], [9.651, 4.77, 6.098], [9.295, 4.494, 7.671], [0.717, 6.626, 9.168], [6.132, 10.405, 5.51], [3.072, 6.178, 5.268], [0.12, 6.413, 13.589], [4.128, 8.732, 5.738], [7.008, 7.414, 7.288], [8.808, 6.131, 5.764], [6.715, 4.896, 8.052], [2.352, 7.602, 7.334], [3.107, 0.163, 12.264], [8.712, 0.802, 5.112], [2.238, 8.609, 10.836], [2.51, 1.845, 7.423], [8.882, 0.797, 9.678], [6.695, 7.338, 12.167], [0.022, 4.709, 11.334], [7.61, 1.736, 23.474], [2.25, 6.865, 19.467], [7.482, 10.512, 19.035], [8.306, 5.048, 12.454], [8.514, 9.238, 17.375], [7.58, 3.486, 21.519], [3.597, 8.502, 19.848], [4.448, 5.676, 15.687], [-0.075, 8.722, 23.547], [0.955, 1.884, 19.596], [1.756, 5.354, 15.851], [6.732, 5.238, 19.666], [3.734, 5.224, 22.003], [7.613, 8.728, 23.483], [7.577, 10.475, 21.527], [8.79, 3.782, 18.391], [4.854, 3.477, 21.707], [2.364, 1.728, 23.486], [7.582, 6.986, 21.518], [1.095, 8.636, 19.573], [-0.39, 6.98, 21.718], [-0.613, 2.065, 18.318], [0.729, 3.211, 17.246], [5.995, 3.404, 17.741], [2.365, 8.719, 23.474], [6.324, 6.977, 23.1], [8.685, 1.605, 19.901], [8.99, 5.232, 22.005], [0.309, 10.486, 17.853], [0.971, 5.302, 19.104], [6.318, 3.482, 23.1], [2.33, 6.958, 21.526], [7.149, 7.138, 19.428], [-0.549, 8.404, 18.402], [8.99, 8.727, 22.016], [2.324, 10.481, 21.529], [2.325, 3.468, 21.52], [2.363, 5.215, 23.48], [8.99, 1.73, 22.012], [-0.077, 1.73, 23.542], [-0.08, 5.23, 23.538], [6.321, 10.479, 23.108], [4.695, 8.716, 18.162], [-0.037, 9.044, 14.873], [-0.398, 3.48, 21.721], [1.074, 10.475, 23.117], [5.174, 8.725, 23.531], [-0.397, 10.477, 21.734], [2.293, 3.588, 19.363], [9.644, 10.425, 16.071], [5.169, 5.228, 23.529], [6.141, 1.405, 19.301], [7.61, 5.236, 23.47], [7.079, 3.28, 19.366], [1.978, 0.077, 19.342], [8.62, 4.374, 15.044], [3.418, 1.879, 19.649], [1.073, 6.971, 23.11], [1.16, 7.445, 15.038], [8.684, 8.815, 19.937], [3.733, 1.729, 22.009], [6.141, 9.022, 19.512], [5.171, 1.734, 23.532], [8.404, 1.185, 17.359], [5.923, 7.196, 17.805], [3.741, 8.723, 22.007], [1.346, 3.022, 15.336], [4.849, 10.478, 21.723], [10.406, 1.63, 15.195], [1.074, 3.476, 23.108], [4.856, 6.974, 21.709], [3.419, 5.221, 19.966], [5.849, 1.438, 15.28], [3.189, 6.862, 17.649], [8.816, 6.665, 18.433], [0.497, 7.389, 16.991], [4.174, 1.423, 13.691], [4.609, 1.78, 17.429], [2.906, 7.933, 14.559], [3.293, 10.285, 17.899], [8.294, 2.101, 13.834], [5.524, 9.435, 14.51], [6.242, 4.705, 13.848], [5.001, 7.288, 14.1], [8.59, 8.442, 13.266], [3.25, 4.072, 17.558], [-0.352, 5.259, 17.265], [6.626, 5.28, 16.678], [6.27, 1.514, 10.222], [2.946, 1.968, 15.459]]}, "notes_on_the_results": {"known_limit": "Where our DFT code holds a lanthanide's 4f shell in the core, it uses pslibrary's PAW files with an added f projector. That projector was set by agreement with VASP, so a repeat in VASP isn't wholly independent. "}, "run_times": ["melt and quench of 2 cells with the learned potential PET-MAD, 64 runs (162 atoms): 2,085 to 5,682 s each on 4 vCPUs (AMD EPYC, Intel Xeon).", "r²SCAN relaxation in our DFT code, 128 runs (162 atoms): 158 to 825 s each on 16 vCPUs (AMD EPYC, Intel Xeon).", "HSE06 single point in our DFT code, 4 runs (162 atoms): 717 to 1,024 s each on 16 vCPUs (Intel Xeon)."]}